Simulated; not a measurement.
{"material": "amorphous TeO₂", "defect": "interstitial K", "method": "These results are calculated by density functional theory, in the hybrid HSE06 unless a key names another functional. The film is modelled by 6 periodic cells, with no surface, which were chosen from 8 for a low energy and a wide gap. First the learned potential PET-MAD-S 1.6 quenched them from the melt at about 50 K/ps, with springs to keep hot anions from pairing. r²SCAN then aged each by keeping whichever of over 100 local disturbances lowered it, and r²SCAN+rVV10 relaxed it to zero stress. Plain r²SCAN then relaxed its atoms once more. Each site is a random hollow of a cell. The film only relaxes about the defect, and isn't melted or annealed with it, so an impurity that was there during growth may be bonded otherwise. The search can move the defect by a bond or more, and to another place at each charge. Our plane-wave PAW DFT code relaxed each charge at fixed volume and spin, first in r²SCAN (500 eV) from distorted starts and from the neighbouring charges' structures, and then in HSE06 (450 eV) from the best of those, at Γ. Spin–orbit coupling and zero-point motion are left out. Charged cells have Kumagai and Oba's correction, and vertical levels that of Gake et al., both in our own code, with the film's dielectric constants from perturbation theory in r²SCAN, at Γ in one to three of its cells.", "known_error": "In our tests, mostly on vacancies, H and main-group guests in oxides and nitrides, a site's thermodynamic level in HSE06 moved by 0.05 eV in VASP at the same structures (root mean square), by 0.2 in a cell four times as large, and by 0.2 with 60% more starts, which moved a mean of six sites by 0.1. Most hardly moved, and a few by 1 eV or more. Those starts moved HSE06's vertical levels by 0.4 eV, and formation energies in both HSE06 and r²SCAN by 0.2, apart from two sites in Si₃N₄. Where we compared them, HSE06's gaps of such cells lay from about 1.5 eV under measured ones (SiO₂ and AlN) to about 1 over (Nb₂O₅), so whether a level near an edge is in a real film's gap isn't settled.", "check_against_measurements": "In HSE06, eleven vertical levels in amorphous oxides were 0.9 eV from measured absorption, photoemission and detrapping energies (root mean square), which misses our bar of 0.6, though an absorption also has the attraction that these leave out. The error in a change was 1.2 eV, against 2.1 for predicting none. HSE06's thermodynamic levels in two silicate glasses failed against redox potentials in melts: under 80% of pairs were in order, and changes were worse than predicting none. A melt compensates each charge and these cells don't, and the errors follow the defect's charge, by about 1 eV for each unit.", "definitions": "A level is the Fermi level at which two relaxed charges are equal in energy, whatever barrier lies between them. A vertical level keeps the atoms of its first charge, and has no attraction between electron and hole. Each method's edges are its own highest filled and lowest empty levels of the same cell with nothing added. They can be tail states, and they and the film's own traps can lie on the miscoordinated atoms that a fast quench leaves. U is the level at which a charge gains an electron less that at which it loses one. It is given only at sites where every carrier is on or beside the defect, and the spin on the K changes in both steps with no bond between anions made or broken, so its mean needn't be the difference of the mean levels. A carrier counts as spread if under about half of it lies in a sphere of 15 atoms' volume. So small a cell can't hold a shallow, hydrogen-like state. A state with no unpaired electron is spin-restricted. Each method has its own state of each charge, which is the lowest that it found, except that one with a spread carrier has to be 0.7 eV lower to count, and one with a carrier trapped elsewhere 0.5 eV. Charges that weren't tried can be lower, as the film itself can trap further carriers. A bond is any contact within 0.45 Å of the covalent radii's sum that no third atom bridges at over 80°. Formation energies have the Fermi level at the method's own valence edge, and exchange atoms with bcc K. They leave out what the glass itself gained, where undoing the defect shows a gain. If the K held all the change, its formal valence would be the charge. An atom's spin or share is that in its Voronoi cell.", "charges_tried": ["+1", "0"], "site": "1 of 6", "place_angstrom": [5.92, 10.79, 3.48], "the_host_cells_atoms_by_number_of_bonds_in_r2scan": {"O": {"1": 5, "2": 60, "3": 3}, "Te": {"3": 7, "4": 22, "5": 5}}, "structure_before_relaxing_made_from_the_r2scan_host": {"lattice_angstrom": [[11.894, 0.206, -0.217], [0.2, 11.79, -0.19], [-0.205, -0.193, 11.288]], "positions_angstrom": {"O1": [2.21, 4.46, 8.85], "O2": [6.53, 3.97, 1.9], "O3": [2.12, 2.69, 11.15], "O4": [11.1, 4.99, 8.81], "O5": [1.44, 1.17, 5.72], "O6": [6.13, 6.05, 4.78], "O7": [7.76, 10.68, 8.8], "O8": [3.47, 2.15, 4.01], "O9": [0.58, 11.64, 7.72], "O10": [4.04, 11.65, 2.13], "O11": [8.65, 6.11, 3.17], "O12": [6.96, 3.27, 10.67], "O13": [4.02, 6.39, 2.99], "O14": [11.91, 0.46, 3.12], "O15": [9.44, 11.64, 6.74], "O16": [11.29, 5.14, 3.7], "O17": [0.77, 2.65, 7.85], "O18": [10.37, 1.85, 8.34], "O19": [0.16, 1.11, 0.31], "O20": [1.53, 3.84, 5.08], "O21": [10.09, 8.66, 6.51], "O22": [5.46, 8.02, -0.39], "O23": [8.98, 9.39, 4.26], "O24": [7.73, 1.47, 8.66], "O25": [0.63, 7.56, 5.93], "O26": [10.71, 2.7, 3.74], "O27": [9.39, 2.39, 10.83], "O28": [6.33, 3.64, 8.11], "O29": [0.35, 8.3, 0.06], "O30": [11.64, 10.17, 4.73], "O31": [12.02, 7.44, 8.4], "O32": [8.0, 5.2, 6.69], "O33": [4.45, 2.4, 1.49], "O34": [3.13, 10.97, 8.52], "O35": [6.31, 9.31, 4.56], "O36": [0.74, 5.66, 11.02], "O37": [1.7, 5.24, 2.71], "O38": [11.4, 3.94, 1.26], "O39": [2.45, 9.65, 5.96], "O40": [6.12, 10.71, 0.48], "O41": [1.03, 10.29, 10.0], "O42": [5.08, 10.09, 6.92], "O43": [4.25, 8.02, 4.93], "O44": [8.81, 5.07, 0.49], "O45": [7.54, 7.85, 6.52], "O46": [4.6, 9.09, 2.47], "O47": [10.01, 6.34, 5.62], "O48": [10.79, 3.91, 6.27], "O49": [5.95, 3.59, 5.44], "O50": [4.11, 0.69, 6.38], "O51": [7.52, 6.53, 9.45], "O52": [8.77, 10.65, 0.3], "O53": [3.41, 1.8, 8.74], "O54": [6.19, 1.81, 3.61], "O55": [4.81, 6.1, 9.04], "O56": [1.64, 10.48, 1.33], "O57": [2.61, 7.63, 10.27], "O58": [3.59, 5.32, 0.14], "O59": [3.02, 0.16, 11.17], "O60": [1.59, 7.94, 3.24], "O61": [7.55, 11.6, 4.53], "O62": [8.55, 2.24, 5.02], "O63": [9.66, 8.86, 9.7], "O64": [9.25, 0.77, 2.26], "O65": [7.17, 1.32, 0.73], "O66": [2.77, 7.43, 7.61], "O67": [7.71, 7.5, 0.85], "O68": [11.44, 9.77, 2.12], "Te69": [6.1, 5.13, 6.54], "Te70": [9.26, 6.58, 1.53], "Te71": [10.16, 0.87, 3.9], "Te72": [7.91, 9.32, 10.11], "Te73": [1.35, 8.66, 7.29], "Te74": [10.76, 8.46, 4.71], "Te75": [4.12, 7.83, 9.1], "Te76": [2.84, 1.34, 1.45], "Te77": [12.37, 4.76, 7.45], "Te78": [7.64, 11.56, 1.57], "Te79": [4.21, 9.98, 5.25], "Te80": [1.49, 0.18, 9.62], "Te81": [2.44, 6.72, 0.54], "Te82": [5.63, 7.49, 3.6], "Te83": [6.3, 6.21, 10.78], "Te84": [2.8, 2.44, 5.76], "Te85": [0.64, 3.61, 3.24], "Te86": [5.13, 3.34, 3.06], "Te87": [1.01, 10.26, 3.34], "Te88": [6.88, 1.57, 5.43], "Te89": [11.19, 6.9, 9.94], "Te90": [11.53, 1.53, 6.77], "Te91": [3.37, 3.54, 10.01], "Te92": [9.76, 4.54, 4.77], "Te93": [4.47, 0.24, 8.17], "Te94": [7.79, 9.93, 5.64], "Te95": [7.96, 3.34, 9.02], "Te96": [9.04, 7.0, 7.18], "Te97": [11.92, 10.37, 0.14], "Te98": [2.41, 6.52, 4.06], "Te99": [9.42, 11.98, 8.54], "Te100": [8.15, 3.11, 1.05], "Te101": [4.36, 10.14, 0.96], "Te102": [11.28, 2.83, 10.88], "K103": [5.92, 10.79, 3.48]}}, "gap_in_hse06_ev": 4.0, "gap_in_r2scan_ev": 3.18, "levels": [{"charges": "+1/0", "above_valence_edge_in_hse06_ev": 2.98, "below_conduction_edge_in_hse06_ev": 1.02, "above_valence_edge_in_r2scan_ev": 2.42, "notes_on_hse06": ["Here the spin changes on the atoms beside the K, and hardly on the K itself."]}], "vertical_levels": [{"from_charge": "0", "to_charge": "+1", "above_valence_edge_in_hse06_ev": 0.89, "below_conduction_edge_in_hse06_ev": 3.11}], "states_in_hse06": [{"charge": "+1", "unpaired_electrons": 0, "lowest_of_the_charges_tried_at_fermi_levels": "below 2.98 eV", "formation_energy_in_r2scan_ev": -2.9, "correction_included_in_hse06_ev": 0.25, "bonds_of_the_added_K": "O at 2.40, O at 2.60, O at 2.68, O at 2.74, O at 2.82, O at 2.94, O at 2.94, Te at 3.07 Å", "unpaired_electrons_tried_in_either_method": [0], "starts": {"HSE06": 1, "r²SCAN": 10}, "largest_force_ev_per_angstrom": 0.019, "relaxed_positions_of_atoms_that_moved_over_0.15_angstrom": {"O1": [2.02, 4.55, 8.98], "O2": [6.69, 3.93, 2.04], "O4": [10.91, 4.93, 8.86], "O5": [1.68, 1.2, 5.88], "O6": [5.74, 6.22, 4.82], "O7": [7.58, 10.75, 8.73], "O8": [3.45, 2.31, 4.1], "O10": [4.15, 11.78, 1.88], "O12": [7.01, 3.36, 10.8], "O13": [3.84, 6.64, 2.89], "O14": [12.07, 0.41, 3.15], "O15": [9.14, 11.96, 6.61], "O19": [0.29, 1.03, 0.18], "O20": [1.5, 3.91, 5.26], "O22": [5.64, 8.16, -0.56], "O24": [7.71, 1.74, 8.68], "O26": [10.85, 2.64, 3.75], "O28": [6.2, 3.75, 8.19], "O29": [0.19, 8.3, -0.1], "O31": [11.64, 7.32, 8.34], "O32": [7.89, 5.29, 6.65], "O33": [4.47, 2.56, 1.5], "O34": [3.48, 11.26, 8.41], "O35": [6.2, 9.22, 4.77], "O36": [0.49, 5.66, 11.0], "O38": [11.6, 3.77, 1.3], "O39": [2.43, 9.37, 6.49], "O40": [6.27, 10.78, 0.39], "O41": [1.31, 10.26, 9.91], "O42": [4.85, 7.92, 7.35], "O43": [3.96, 8.27, 4.7], "O44": [9.08, 5.01, 0.64], "O46": [4.76, 9.31, 2.38], "O50": [4.89, 0.78, 6.76], "O51": [7.32, 5.96, 9.58], "O52": [8.87, 10.66, 0.12], "O53": [3.49, 2.17, 8.71], "O54": [6.06, 1.79, 3.71], "O55": [4.49, 6.12, 9.34], "O56": [1.74, 10.35, 1.26], "O57": [2.66, 7.69, 10.85], "O58": [3.25, 5.32, 0.37], "O59": [3.15, 0.3, 11.03], "O60": [1.3, 7.86, 3.39], "O61": [7.33, 11.55, 4.52], "O62": [8.61, 2.09, 4.47], "O63": [9.52, 8.8, 9.42], "O64": [9.47, 0.66, 2.13], "O66": [2.27, 7.28, 8.14], "O67": [7.6, 7.33, 0.91], "O68": [11.48, 9.82, 1.97], "Te72": [7.86, 9.4, 9.97], "Te73": [0.95, 8.5, 7.54], "Te75": [3.82, 7.87, 9.28], "Te76": [2.89, 1.5, 1.28], "Te77": [12.22, 4.76, 7.52], "Te78": [7.83, 11.54, 1.47], "Te79": [4.29, 9.31, 6.28], "Te80": [1.66, 0.16, 9.5], "Te81": [2.06, 6.69, 0.76], "Te82": [5.48, 7.66, 3.56], "Te83": [6.03, 6.18, 10.9], "Te84": [2.82, 2.66, 5.82], "Te88": [7.09, 1.55, 5.39], "Te89": [10.93, 6.84, 9.98], "Te91": [3.29, 3.83, 10.12], "Te93": [4.74, 0.8, 8.58], "Te95": [7.81, 3.7, 9.1], "Te99": [9.27, 12.2, 8.43], "Te101": [4.49, 10.24, 0.8], "K103": [4.53, 11.58, 4.23]}}, {"charge": "0", "unpaired_electrons": 1, "carriers": "on or beside the defect", "lowest_of_the_charges_tried_at_fermi_levels": "above 2.98 eV", "formation_energy_in_r2scan_ev": -0.48, "bonds_of_the_added_K": "O at 2.43, O at 2.63, O at 2.80, O at 2.81, O at 2.88, O at 2.96, O at 3.00, O at 3.12, Te at 3.18, Te at 3.65 Å", "atoms_with_most_spin": [{"atom": "Te79", "spin": 0.56, "from_the_added_atom_angstrom": 3.2, "bonds": "O at 1.87, O at 1.89, O at 2.37, K at 3.18 Å"}], "unpaired_electrons_tried_in_either_method": [1], "starts": {"HSE06": 2, "r²SCAN": 20}, "largest_force_ev_per_angstrom": 0.02, "relaxed_positions_of_atoms_that_moved_over_0.15_angstrom": {"O1": [1.99, 4.47, 9.06], "O4": [10.93, 4.97, 8.83], "O5": [1.52, 1.12, 5.85], "O6": [5.91, 6.1, 4.71], "O10": [4.19, 11.69, 1.82], "O13": [3.93, 6.51, 2.78], "O15": [9.19, 11.84, 6.65], "O22": [5.73, 8.08, -0.66], "O23": [9.21, 9.52, 4.14], "O24": [7.65, 1.61, 8.73], "O29": [0.21, 8.35, -0.01], "O30": [11.83, 10.11, 4.74], "O31": [11.71, 7.42, 8.38], "O34": [3.17, 11.22, 8.42], "O35": [6.49, 9.21, 4.27], "O36": [0.5, 5.73, 11.02], "O37": [1.68, 5.31, 2.88], "O39": [2.71, 9.18, 6.41], "O40": [6.27, 10.74, 0.28], "O42": [4.97, 7.53, 7.35], "O43": [4.17, 8.14, 4.59], "O44": [8.91, 5.03, 0.63], "O45": [7.63, 7.87, 6.2], "O46": [4.75, 9.16, 2.19], "O49": [6.06, 3.6, 5.32], "O50": [4.6, 0.62, 6.7], "O51": [7.36, 5.91, 9.51], "O53": [3.42, 2.1, 8.74], "O55": [4.53, 5.9, 9.48], "O57": [2.72, 7.61, 10.83], "O58": [3.21, 5.24, 0.42], "O59": [3.01, 0.25, 11.03], "O60": [1.55, 8.02, 3.43], "O61": [7.46, 11.59, 4.4], "O62": [8.57, 2.2, 4.71], "O66": [2.34, 7.1, 8.11], "O67": [7.82, 7.47, 0.74], "Te69": [6.01, 5.15, 6.41], "Te73": [1.15, 8.46, 7.54], "Te75": [3.91, 7.66, 9.26], "Te77": [12.26, 4.74, 7.57], "Te79": [4.58, 9.22, 6.66], "Te81": [2.09, 6.68, 0.82], "Te82": [5.61, 7.58, 3.43], "Te83": [6.2, 6.14, 10.92], "Te89": [10.96, 6.97, 10.0], "Te91": [3.25, 3.76, 10.22], "Te93": [4.52, 0.62, 8.53], "Te94": [7.86, 9.9, 5.4], "Te95": [7.81, 3.57, 9.04], "Te98": [2.62, 6.72, 4.16], "Te99": [9.26, 12.12, 8.46], "Te101": [4.49, 10.18, 0.68], "K103": [4.53, 11.22, 4.18]}}]}